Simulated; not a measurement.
{"formula": "Y3Pt8Zn", "space_group": "R3m", "property": "orbital make-up of the electronic states", "method": {"name": "r²SCAN, with Löwdin's projections of the states", "program": "our DFT code", "known_error": "In our tests on 61 crystals, our DFT code and VASP agreed within 0.05 eV on a centre and 1 point on a share nine times in ten, but another choice of orbitals often changes a share by 10 to 60% of itself, and typically moves a centre by 0.1 eV, or by 0.3 for an early metal's d and 0.7 for a metal's p."}, "notes": ["Our DFT code projects the states on free atoms' orbitals, made orthogonal by Löwdin's method, and our own script averages over energy, so counts and shares are approximate.", "A shell's centre is the mean energy of the middle 80% of its filled states, over all its element's atoms, and its marks are the means around their 10% and 90% points. Its count includes its share of the bonds, so a formally empty shell has one too.", "In our tests against measurement (in arXiv:1505.05245 and arXiv:2007.11150), r²SCAN put the d states of Zn and Cd 1.6 to 3.2 eV too high.", "Energies are from the Fermi level, and states are counted down to −12 eV, or −17 for Y 4d and Zn 3d. A shell may have gaps between its marks, so its centre is a mean and needn't be a level. Weight in a distant band can pull a mark far out, and the centre too.", "Densities of states are of both spins, and are converged to about 5%, except beside narrow peaks and in dips. Those at the Fermi level are averaged over about 0.1 eV, so beside a steep edge they take in its tail.", "The rest of the states lies in shells that aren't named, such as most elements' outer s, or in no orbital, as between the atoms. Most metals' empty p shells aren't projected on, so their neighbours' counts and shares take in part of that weight.", "The d shell of Y is wide enough to take in part of the neighbours' states, so its weight in the filled states and at the Fermi level can be too high.", "These states are calculated without spin–orbit coupling, which would split Pt 5d."], "structure": {"cell": {"a": 5.375, "c": 26.29}, "sites": [["Y", "3a", 0, 0, 0], ["Y", "3a", 0, 0, 0.1295], ["Y", "3a", 0, 0, 0.5198], ["Pt", "3a", 0, 0, 0.3187], ["Pt", "3a", 0, 0, 0.8193], ["Pt", "9b", 0.1661, 0.8339, 0.4032], ["Pt", "9b", 0.1681, 0.8319, 0.9023], ["Zn", "3a", 0, 0, 0.6492]], "relaxed_in": "r²SCAN", "starting_structure": "a calculated one from the Alexandria database"}, "values": {"filled_shells": {"Y 4d": {"electrons_per_atom": 2.1, "centre_eV": -3.23, "lower_mark_eV": -6.0, "upper_mark_eV": -0.5}, "Pt 5d": {"electrons_per_atom": 9.0, "centre_eV": -3.59, "lower_mark_eV": -5.8, "upper_mark_eV": -1.4}, "Zn 3d": {"electrons_per_atom": 10.0, "centre_eV": -7.49, "lower_mark_eV": -7.6, "upper_mark_eV": -7.2}}, "states_at_the_fermi_level_per_eV_per_atom": 0.48, "mean_states_per_eV_per_atom_in_ranges_from_the_fermi_level": {"−1.5 to 0 eV": 0.61, "−0.3 to 0 eV": 0.55, "0 to 0.3 eV": 0.64, "0 to 1.5 eV": 0.41}, "shares_at_the_fermi_level_percent": {"Pt 5d": 47, "Y 4d": 23, "the rest": 30}, "states_at_the_fermi_level_per_eV_per_atom_of_its_element": {"Y 4d": 0.44, "Pt 5d": 0.34, "Zn 3d": 0.004}}, "ground_state": {"method": "r²SCAN", "program": "our DFT code", "energy_above_hull_meV_per_atom": 64, "magnetic_order": "none"}, "notes_on_the_results": {"notes": ["Within 1.5 eV of the Fermi level the density of states, per eV and atom and averaged over about 0.1 eV, is highest (1.11) at the lower end of that range. Within 1.5 eV of the Fermi level it is lowest (0.22) at +1.05 eV."]}, "run_times": {"this_property": ["Our DFT code, r²SCAN single point with density of states (12 atoms, 8×8×8 k-mesh, 14×14×14 k-mesh for the density of states): 2.1 min on 16 vCPUs (Intel Xeon)."]}}